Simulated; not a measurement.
{"formula": "Na3Cr2NpSe6", "space_group": "C2/m", "property": "refractive index and optical absorption", "method": {"name": "r²SCAN by independent particles, moved to HSE06's gap, without excitons, local fields, phonons or spin–orbit coupling", "program": "dft", "known_error": "We have no test on magnets, and in our tests on 54 other crystals with direct gaps over 1.2 eV, it missed the refractive index measured below the gap by 3% on average."}, "notes": ["Spin–orbit coupling, which is left out, splits a partly filled f shell, and may change the gap and this spectrum markedly.", "HSE06 can open a false gap in a magnetic chalcogenide, pnictide or intermetallic compound of V, Cr, Fe, Co or Ni that is really a metal, or make a real gap far too wide: in one of our tests three times the measured one.", "The onsets share the error of HSE06's gap. We have no test on such magnets, and in our tests on four magnetic dioxides of actinides HSE06 missed the measured gap by 0.3 eV on average.", "Coordinates of k are in the reciprocal axes of the conventional cell.", "The remaining notes are on the crystal's structure and ground state.", "A partly filled 5f shell has several states in r²SCAN, and a calculation can end in one that is up to 0.1 eV per atom above the lowest, with another gap and another ranking of the magnetic orders.", "The ground state's moments on neptunium are the spins alone, without the orbital moments that spin–orbit coupling brings. The real moments on neptunium, and their order, may be quite different, or they may vanish.", "r²SCAN puts the filled 5f levels of neptunium too high and the empty ones too low, so the real gap may be much wider than r²SCAN's.", "With spin–orbit coupling a gap in r²SCAN is usually too narrow, so it needn't be nearer the real one than the gap without.", "r²SCAN can choose the wrong magnetic order, or give one to a crystal that really has none."], "caution": "Some of these results are doubtful; see the notes after them.", "values": {"refractive_index_at_long_wavelengths": 2.84, "electronic_permittivity": 8.12, "refractive_index_at_589_nm": 2.48, "refractive_index_at_589_nm_by_polarisation": {"along b": 2.33, "at 18° from a": 2.55, "at 37° from c": 2.54}, "birefringence_at_long_wavelengths": 0.533, "birefringence_at_589_nm": 0.226, "abbe_number": null, "onset_of_direct_absorption_at_1_per_μm_eV": 1.36, "onset_above_band_gap_eV": 0.21, "onset_of_direct_absorption_at_10_per_μm_eV": 1.44, "direct_absorption_at_589_nm_per_μm": 22, "efficiency_of_an_ideal_solar_cell_0.5_μm_thick_by_direct_absorption_percent": 26.7}, "structure": {"cell": {"a": 6.742, "b": 11.68, "c": 7.3, "beta": 108.2}, "sites": [["Na", "2a", 0, 0, 0], ["Na", "4g", 0, 0.3407, 0], ["Cr", "4h", 0, 0.1674, 0.5], ["Np", "2d", 0, 0.5, 0.5], ["Se", "4i", 0.2087, 0, 0.7154], ["Se", "8j", 0.2454, 0.1821, 0.2846]], "relaxed_in": "r²SCAN", "starting_structure": "a calculated one from the Alexandria database"}, "ground_state": {"method": "r²SCAN", "program": "dft", "energy_above_hull_meV_per_atom": 35, "magnetic_order": "ferromagnetic"}, "notes_on_the_results": {"notes": ["Every transition is moved up by 0.77 eV, which makes the least direct gap 1.36 eV, as in HSE06. The band gap in HSE06 is 1.15 eV, and without phonons nothing is absorbed between the two. The spectrum's run in the DFT code moved the transitions up by 0.82 eV, and our own script moved them from there to HSE06's direct gap, keeping their dipoles and finding the change in ε₁ by the Kramers–Kronig relation.", "The transition across r²SCAN's least direct gap, at a point near k = (0.03, 1, 0.43), is weak: its Kane energy 2|p|²/m is 0.17 eV, as a mean over polarisations. The first transition at that point whose mean Kane energy is 1 eV or more lies 2.42 eV higher. But absorption is strong just above that gap, so the transition across the least direct gap doesn't describe the edge.", "The polarisations' onsets lie close together: their spread, from where one reaches 1 per μm to where all do, is 0.05 eV.", "Up to 8 eV, the mean ε₂, smoothed by 0.1 eV, has peaks of 6.7 at 1.6 eV, 7.5 at 4.1 eV and 7.1 at 5.0 eV.", "Light of 589 nm lies above the direct gap, so the index there is the real part of a complex one, which we haven't tested and which can change fast with the wavelength. The mean index doesn't rise from 656 nm to 486, where it is 2.62 and 2.58, so it has no Abbe number.", "The mean indices, the absorption, its onsets and the efficiency are from n and k averaged over the three principal polarisations, whose permittivities are the eigenvalues of the complex tensor. The electronic permittivity is the mean of those eigenvalues in the static limit, and so needn't be the mean index squared. At 589 nm the three polarisations have indices of 2.33, 2.50 and 2.63, and coefficients 4πk/λ of 34, 3.4 and 29 per μm. The principal polarisations aren't all linear here, so their indices differ from those of linear ones, which give the birefringence. Where the polarisations differ much, a real film or powder can be far from their mean, depending on its grains' size and orientation.", "Sunlight (AM1.5G) offers 42.6 mA/cm² above the band gap of 1.15 eV, of which a film 500 nm thick on a mirror, with no reflection at its front, absorbs 34.2 by direct transitions. With only the radiative loss of a perfect absorber with that gap, a film's efficiency would be 26.7%. That is as uncertain as the absorption near the edge.", "The shift exceeds the gap that it corrects, so the strength of the absorption near the edge is uncertain. Where that absorption is strong, the index is uncertain too, even at long wavelengths. In a magnet one shift for all transitions is crude, and those within an ion's own shell, which colour many such crystals, are missing. With Np, spin–orbit coupling could lower the edge by anything from almost nothing to about 1.2 eV, and no value from this spectrum is corrected for that. If p, d or f levels of Np form a band edge, spin–orbit coupling mixes them, which can brighten a weak or forbidden transition, though not one that parity forbids. r²SCAN misplaces the f levels of Np, so the transitions from or to them are unreliable."]}, "run_times": {"this_property": ["HSE06 single point with band energies, 2 runs (12 atoms, 3×3×3 k-mesh, bands at 12 k-points, spin-polarised): 5.7 to 9.6 min each on 16 vCPUs (Intel Xeon).", "PBEsol+U single point, 2 runs (12 atoms, 12 k-points, spin-polarised): 19 to 20 s each on 4 vCPUs (Intel Xeon).", "PBEsol+U search for the lowest filling of the orbitals (12 atoms, 12 k-points, spin-polarised, light settings): 3.0 min on 4 vCPUs (Intel Xeon).", "r²SCAN single point with independent-particle optics, 2 runs (12 atoms, 180 k-points, spin-polarised): 2.4 min (1 k-point for the optics, 40 empty bands) and 24 min (74 empty bands, k·p interpolation between the k-points) on 16 vCPUs (Intel Xeon).", "Together these used 11 vCPU-hours.", "Of these, the runs added for an absorption spectrum (methods run: r²SCAN) used 6.9 vCPU-hours.", "A calculation may also rest on runs that weren't added for it."]}}